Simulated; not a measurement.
{"formula": "NbSe2", "space_group": "P-6m2", "property": "one free layer's structure and bands, and the energy to peel it off the crystal", "method": {"name": "r²SCAN+rVV10, with HSE06 for the gap that is marked so", "program": "dft", "known_error": "Layers with moments or a Hubbard U are all but untested against measurement, and in our tests of r²SCAN+rVV10 on others its exfoliation energies lay within the wide scatter of measurements for three crystals and 35% under the one measurement for a fourth, the gaps of 11 monolayers were on average a fifth narrower than tunnelling spectra give on a substrate (which itself narrows them), and the ionisation energies of three dichalcogenides were within 0.15 eV of the usual values on a substrate, so that with the narrow gaps their affinities came out 0.4 to 0.6 eV too large, while wide-gap BN's ionisation energy was 1.5 eV too small. Those tests were all without HSE06."}, "notes": ["Those differ slightly, which adds to the error of any difference between the runs, and can by itself fail a check.", "The layer's values leave out spin–orbit coupling.", "The free layer keeps the order of spins that it has within the crystal, and no other was tried.", "The shortest contact between the crystal's layers is Se–Se.", "The layer was relaxed with about 14 Å of vacuum between its images, keeping its symmetry, and wasn't tested for distortions or unstable vibrations. Its cell is converged to about 0.3% by its stress, with any steps made between relaxations in fixed cells.", "The space group and the ground state are the bulk crystal's, as are the sizes of the errors in the later notes, though their warnings about the method hold for the layer too.", "The remaining notes are on the crystal's structure and ground state.", "r²SCAN+rVV10 can give a metal moments that are too large, or that the real one lacks, and can choose the wrong order."], "caution": "Some of these results are doubtful; see the notes after them.", "values": {"exfoliation_energy_meV_per_Å2": 22.5, "exfoliation_energy_meV_per_atom": 78, "layer_band_gap_eV": 0.08, "layer_gap_is_direct": false, "layer_least_direct_gap_within_one_spin_eV": 1.24, "layer_valence_top_at": "Γ", "layer_conduction_bottom_at": "a point 0.7 of the way from Γ to M", "layer_band_gap_hse06_eV": 0.5, "layer_ionisation_energy_eV": 5.6, "layer_electron_affinity_eV": 5.52, "layer_magnetic_order": "ferromagnetic", "layer_net_moment_μB_per_formula_unit": 1.0, "layer_thickness_between_outermost_nuclei_Å": 3.35, "layer_strain_when_freed_percent": 0.0, "layer_spacing_in_the_crystal_Å": 6.43, "shortest_contact_between_layers_Å": 3.67}, "structure": {"free_layer": {"layer_group_in_its_standard_setting": "p-6m2", "cell": {"a": 3.474, "b": 3.474, "gamma": 120.0}, "columns": ["element", "x", "y", "height_Å", "moment_within_its_sphere_μB"], "atoms": [["Nb", 0.0, 0.0, 0.0, 0.61], ["Se", 0.6667, 0.3333, -1.673, 0.0], ["Se", 0.6667, 0.3333, 1.673, 0.0]], "relaxed_in": "r²SCAN+rVV10"}, "bulk_crystal": {"cell": {"a": 3.474, "c": 25.723}, "sites": [["Nb", "1a", 0, 0, 0], ["Nb", "1d", "1/3", "2/3", 0.5], ["Nb", "2g", 0, 0, 0.2488], ["Se", "2g", 0, 0, 0.4351], ["Se", "2h", "1/3", "2/3", 0.0648], ["Se", "2i", "2/3", "1/3", 0.1842], ["Se", "2i", "2/3", "1/3", 0.3138]], "relaxed_in": "r²SCAN+rVV10", "starting_structure": "a measured one from the Crystallography Open Database"}}, "ground_state": {"method": "r²SCAN+rVV10", "program": "dft", "energy_above_hull_meV_per_atom": 0, "magnetic_order": "ferromagnetic", "kind_of_order_is_decided_in_this_method": false}, "notes_on_the_results": {"notes": ["The edges of the layer's gap belong to opposite spins.", "Where the edges lie is less sure than the gap, since other valleys may come close.", "In HSE06, by the DFT code, at the same positions and without spin–orbit coupling, the layer's gap is 0.50 eV. The crystal's gap in HSE06 is zero.", "r²SCAN can give a metal moments that the real one lacks, so the layer's may be false, and so may the gap that it has with them.", "The remaining notes are on the crystal's structure and ground state.", "The magnetic order is undecided, since the lowest states are too close to rank with confidence."]}, "run_times": {"this_property": ["r²SCAN+rVV10 single point, 6 runs (12 atoms, 768 k-points, spin-polarised): 37 s to 2.2 min each on 16 vCPUs (AMD EPYC), summing to 8.2 min.", "r²SCAN+rVV10 single point, 4 runs (3 atoms, 256 k-points, spin-polarised, cell with vacuum): 16 to 19 s each on 4 vCPUs, summing to 67 s.", "r²SCAN+rVV10 relaxation in a fixed cell, 6 runs (3 atoms, 256 k-points, spin-polarised, cell with vacuum, 4 steps): 14 to 21 s each on 4 vCPUs, summing to 1.8 min.", "r²SCAN+rVV10 single point with band energies (3 atoms, 256 k-points, bands at 138 k-points, spin-polarised, cell with vacuum): 17 s on 16 vCPUs (AMD EPYC).", "r²SCAN+rVV10 single point with band energies (3 atoms, 256 k-points, bands at 41 k-points, spin-polarised, cell with vacuum): 24 s on 4 vCPUs (Intel Xeon).", "HSE06 single point with band energies (3 atoms, 72 k-points, bands at 5 k-points, spin-polarised, cell with vacuum): 23 s on 16 vCPUs (AMD EPYC).", "PBEsol+U single point, 7 runs (25 k-points, spin-polarised): from 5 s (3 atoms, cell with vacuum) to 26 s (12 atoms) on 4 vCPUs, summing to 94 s.", "HSE06 single point (3 atoms, 72 k-points, spin-polarised, cell with vacuum): 24 s on 16 vCPUs (AMD EPYC).", "HSE06 single point with band energies (12 atoms, 128 k-points, bands at 4 k-points, spin-polarised): 4.3 min on 16 vCPUs (AMD EPYC).", "HSE06 single point with band energies (12 atoms, 128 k-points, bands at 4 k-points, spin-polarised): 4.1 min on 32 vCPUs (Intel Xeon).", "PBEsol+U search for the lowest filling of the orbitals (12 atoms, 25 k-points, spin-polarised, light settings): 28 s on 4 vCPUs (AMD EPYC).", "Together these used 6.2 vCPU-hours."]}}